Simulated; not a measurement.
{"material": "amorphous SiO₂/largely crystalline HfO₂ with an oxide layer of 50% B and 50% Mo", "family": "dipole layers between amorphous silica and largely crystalline hafnia", "design": {"dopant": "Mo", "codopant": "B", "share": 50}, "added_cations_1e14_per_cm2": {"B": 3.63, "Mo": 3.63}, "method": "Learned potentials made this structure. NEP89 quenched the two films, and PET-MAD relaxed them, and then, with every mass set to 25 u, melted the middle of the stack at 5000 K, held it at 3200 K for 4.5 ps, cooled it to 1400 K in 9 ps and then to 100 K, and relaxed it. r²SCAN at 500 eV (PAW, Γ point, dipole correction) then relaxed it for up to 12 steps, towards 0.12 eV/Å. Atoms tagged 0 stayed where the potentials put them, and those tagged 2 moved as one body. The undoped stacks' and crystalline oxides' values were calculated beforehand in the DFT code, with the same PAW files. A threshold shift is the vacuum step of a blank, which is the same stack with a layer of HfO₂, less this stack's.", "check_against_measurements": "This method missed its check: for six elements, differences between mean shifts were 0.32 V off, where 0.25 was allowed and predicting no change gives 0.44. That supports a large change's direction, and not its size. The other quantities are unchecked. No measured shift was compared for B. No measured shift was compared for Mo.", "limits": "There is no silicon channel, gate metal or fixed charge, and the layer was put at the interface by hand. The potentials have no explicit long-range electrostatics. PET-MAD's energies favour large dipoles more than r²SCAN's do, so it probably exaggerates differences between layers. The slab's free faces can set its gap. The melt's height is fixed by an assumed volume for each oxide, which the added thickness mostly repeats.", "note": "This is one small glass. Its step scatters from glass to glass by 0.6 to 1.2 V, depending on the layer, so only the mean of many is a prediction. A state's shares are as the DFT code divides it among the atoms, and another division would give other shares.", "zero_of_the_shifts": "The blank only adds HfO₂ to HfO₂, which should shift nothing, yet its vacuum step lies 0.26 ± 0.05 V from that of the stack with no layer, for an unknown cause. So the zero of these shifts is unsure by about that much, and those from the blank were mostly more negative than the measured ones. This layer's mean shift is negative from the blank and positive from the stack with no layer, so the calculation doesn't show which way it moves a threshold.", "threshold_shift_of_all_cells_V": {"mean": -0.224, "standard_error": 0.072, "cells": 122, "mean_from_the_stack_with_no_layer": 0.048}, "r2SCAN": {"vacuum_step_hafnia_less_silica_eV": -1.637, "slab_gap_eV": 2.333, "highest_filled_state_shares": {"Si": 0.0, "O": 0.94, "Hf": 0.02, "B": 0.04, "Mo": 0.0}, "lowest_empty_state_shares": {"Si": 0.0, "O": 0.38, "Hf": 0.01, "B": 0.01, "Mo": 0.6}, "threshold_shift_V": 0.031, "largest_force_left_eV_per_angstrom": 0.096, "dopants": {"B": {"effective_coordination_number": 2.94, "oxygen_bond_angstrom": 1.366, "share_of_its_oxygens_on_Si": 0.27, "share_of_its_oxygens_on_Hf": 0.45}, "Mo": {"effective_coordination_number": 4.11, "oxygen_bond_angstrom": 1.808, "share_of_its_oxygens_on_Si": 0.06, "share_of_its_oxygens_on_Hf": 0.56}}, "Si_O_Si_bridges": 46, "oxygens_on_one_Si": 4, "O_O_bonds": 0}, "structure_from_the_learned_potentials": {"cell_angstrom": [10.5, 10.5, 30.0], "elements": "Si Si O O Si O O Si O Si Si Si O O O O Si Si O O O O Si O O O O O Si O Si O O O O O Si O Si O Si O O O O O O O O O Si O Si Si Si Si O Si O O O O O Si Si O O O O O O Si O Hf O Hf O O O O O O O O O Hf O Hf Hf O O O O O O Hf Hf O Hf Hf O O O O O O Hf Hf O Hf Hf Hf O O Hf O Hf O O Hf O Hf O O Hf Hf O Hf O O O O O O Hf O O O O Hf O Hf O O B O O O O Mo O Mo O O B O Mo O O O Mo O O O O B B O O O", "tags": "01100001000110100010110101011010010101101011100000010111000111101101010122212111112121121221121211112112222111212221222222221211222111221122111111111111111111111111111111", "positions_angstrom": [[4.136, 7.156, 6.439], [7.122, 9.875, 11.996], [7.705, 2.643, 11.378], [8.192, 3.64, 8.758], [0.783, 10.255, 6.091], [3.46, 0.611, 9.124], [5.888, 6.121, 8.658], [4.168, 6.364, 11.754], [10.328, 5.417, 8.036], [1.398, 2.364, 6.585], [1.23, 7.497, 6.01], [5.93, 7.572, 13.868], [8.29, 9.257, 11.068], [1.045, 3.868, 6.161], [2.577, 2.882, 10.155], [9.166, 0.664, 8.956], [3.33, 0.616, 7.516], [4.938, 7.411, 9.055], [5.252, 6.417, 12.96], [4.761, 0.127, 6.977], [5.697, 1.958, 12.894], [4.929, 7.898, 15.102], [5.347, 4.935, 7.636], [3.501, 0.9, 11.659], [4.253, 4.158, 8.545], [6.334, 8.823, 12.944], [7.31, 9.97, 7.192], [1.362, 6.464, 9.972], [9.341, 8.052, 11.088], [4.71, 5.647, 6.32], [8.637, 3.451, 10.319], [0.608, 2.029, 7.966], [0.932, 1.259, 5.456], [1.1, 0.679, 10.23], [3.703, 7.352, 7.998], [4.054, 4.882, 11.134], [5.804, 9.42, 7.261], [5.12, 2.56, 10.416], [9.353, 5.54, 12.393], [8.168, 1.87, 6.811], [10.492, 1.498, 9.366], [9.794, 10.191, 6.688], [7.859, 0.492, 12.911], [6.005, 0.114, 11.076], [2.73, 6.926, 12.249], [0.265, 6.257, 5.567], [1.03, 7.616, 7.64], [5.348, 8.243, 6.193], [2.071, 10.156, 7.11], [5.714, 8.797, 8.764], [7.937, 3.423, 7.184], [10.069, 2.715, 10.309], [8.584, 0.428, 7.435], [2.608, 1.254, 10.343], [3.996, 3.673, 10.058], [1.279, 6.857, 11.556], [6.418, 3.913, 7.007], [10.377, 4.962, 6.474], [2.784, 7.264, 5.583], [4.609, 7.406, 10.608], [0.396, 8.246, 11.605], [8.706, 7.025, 12.187], [8.854, 4.875, 11.006], [0.256, 6.779, 8.805], [5.065, 1.363, 11.518], [7.358, 7.112, 14.613], [2.973, 2.084, 6.886], [9.504, 7.514, 9.542], [0.846, 8.879, 5.24], [0.726, 3.718, 17.657], [8.918, 4.305, 6.229], [7.339, 2.033, 12.85], [3.431, 0.392, 24.696], [10.051, 7.39, 23.232], [5.917, 2.14, 22.932], [8.289, 5.729, 20.592], [5.915, 5.639, 22.939], [6.059, 3.817, 17.163], [4.513, 2.136, 18.954], [9.74, 4.0, 21.056], [9.753, 8.829, 15.243], [2.011, 7.398, 20.924], [0.666, 9.138, 22.94], [1.84, 9.155, 19.196], [0.664, 5.641, 22.945], [0.578, 0.335, 19.518], [8.23, 4.231, 15.954], [2.138, 2.141, 24.324], [0.621, 7.501, 19.448], [8.68, 3.889, 24.701], [8.641, 2.145, 22.736], [2.591, 10.049, 16.409], [9.776, 0.43, 21.12], [3.394, 2.147, 22.74], [7.234, 3.964, 20.927], [10.051, 3.89, 23.229], [3.162, 2.055, 20.586], [1.592, 2.577, 13.121], [3.51, 1.181, 17.21], [8.484, 2.231, 20.651], [5.916, 9.139, 22.937], [6.392, 7.7, 17.017], [2.623, 2.281, 15.8], [3.392, 9.138, 22.743], [3.429, 3.89, 24.698], [8.638, 5.639, 22.744], [2.137, 5.639, 24.329], [3.252, 9.113, 20.648], [4.535, 0.495, 21.092], [8.405, 9.188, 20.645], [2.137, 9.138, 24.327], [5.87, 0.53, 19.476], [8.68, 0.392, 24.691], [8.678, 7.39, 24.702], [7.386, 9.138, 24.325], [7.217, 7.617, 20.392], [10.054, 0.39, 23.224], [6.239, 3.889, 24.75], [3.388, 5.639, 22.742], [7.388, 2.141, 24.321], [3.428, 7.389, 24.697], [4.804, 0.39, 23.226], [6.241, 0.392, 24.75], [0.988, 3.888, 24.756], [3.126, 5.61, 20.626], [7.386, 5.638, 24.327], [0.8, 0.4, 14.652], [5.856, 3.902, 19.39], [0.991, 0.391, 24.75], [0.988, 7.392, 24.76], [6.238, 7.39, 24.753], [1.637, 5.712, 19.17], [2.21, 1.378, 18.661], [1.994, 0.421, 20.999], [4.8, 3.89, 23.225], [8.64, 9.136, 22.742], [1.909, 3.687, 20.436], [4.499, 7.271, 20.984], [0.666, 2.142, 22.937], [4.801, 7.388, 23.226], [0.865, 8.013, 17.141], [5.532, 7.204, 19.008], [9.758, 7.344, 21.065], [6.928, 5.597, 19.04], [5.093, 7.676, 16.467], [7.09, 2.217, 19.161], [7.883, 2.78, 14.131], [10.11, 2.242, 19.354], [0.469, 5.707, 12.354], [8.169, 8.14, 15.914], [8.85, 7.253, 17.16], [1.127, 2.153, 14.672], [4.808, 9.209, 19.337], [4.176, 7.413, 17.387], [6.709, 10.203, 17.222], [4.466, 3.8, 21.058], [0.83, 9.516, 16.272], [0.092, 0.144, 17.331], [9.707, 5.572, 19.08], [7.382, 9.852, 16.069], [0.42, 4.14, 19.248], [8.978, 4.849, 13.765], [7.281, 0.368, 20.909], [4.424, 5.458, 19.127], [10.117, 3.071, 15.008], [8.784, 3.746, 14.624], [7.131, 4.013, 16.544], [7.274, 9.938, 18.438], [5.496, 0.393, 17.214], [9.833, 9.157, 19.268]]}, "structure_after_r2SCAN": {"cell_angstrom": [10.5, 10.5, 30.0], "elements": "Si Si O O Si O O Si O Si Si Si O O O O Si Si O O O O Si O O O O O Si O Si O O O O O Si O Si O Si O O O O O O O O O Si O Si Si Si Si O Si O O O O O Si Si O O O O O O Si O Hf O Hf O O O O O O O O O Hf O Hf Hf O O O O O O Hf Hf O Hf Hf O O O O O O Hf Hf O Hf Hf Hf O O Hf O Hf O O Hf O Hf O O Hf Hf O Hf O O O O O O Hf O O O O Hf O Hf O O B O O O O Mo O Mo O O B O Mo O O O Mo O O O O B B O O O", "tags": "01100001000110100010110101011010010101101011100000010111000111101101010122212111112121121221121211112112222111212221222222221211222111221122111111111111111111111111111111", "positions_angstrom": [[4.136, 7.156, 6.439], [7.085, 9.975, 11.835], [7.704, 2.741, 11.399], [8.192, 3.64, 8.758], [0.783, 10.255, 6.091], [3.46, 0.611, 9.124], [5.888, 6.121, 8.658], [4.057, 6.424, 11.748], [10.328, 5.417, 8.036], [1.398, 2.364, 6.585], [1.23, 7.497, 6.01], [5.812, 7.763, 13.731], [8.249, 9.366, 10.905], [1.045, 3.868, 6.161], [2.542, 2.894, 10.107], [9.166, 0.664, 8.956], [3.33, 0.616, 7.516], [4.938, 7.411, 9.055], [5.157, 6.506, 12.946], [4.761, 0.127, 6.977], [5.692, 1.986, 12.905], [4.773, 8.234, 14.881], [5.347, 4.935, 7.636], [3.486, 0.97, 11.658], [4.253, 4.158, 8.545], [6.222, 8.911, 12.693], [7.31, 9.97, 7.192], [1.282, 6.453, 10.03], [9.269, 8.139, 10.968], [4.71, 5.647, 6.32], [8.649, 3.49, 10.31], [0.608, 2.029, 7.966], [0.932, 1.259, 5.456], [1.095, 0.684, 10.229], [3.703, 7.352, 7.998], [3.917, 4.944, 11.134], [5.804, 9.42, 7.261], [5.088, 2.69, 10.47], [9.192, 5.666, 12.32], [8.168, 1.87, 6.811], [10.486, 1.504, 9.365], [9.794, 10.191, 6.688], [7.828, 0.518, 12.832], [5.998, 0.278, 10.947], [2.628, 6.989, 12.265], [0.265, 6.257, 5.567], [1.03, 7.616, 7.64], [5.348, 8.243, 6.193], [2.071, 10.156, 7.11], [5.714, 8.797, 8.764], [7.937, 3.423, 7.184], [10.06, 2.715, 10.314], [8.584, 0.428, 7.435], [2.597, 1.273, 10.324], [3.93, 3.735, 10.058], [1.166, 6.918, 11.594], [6.418, 3.913, 7.007], [10.377, 4.962, 6.474], [2.784, 7.264, 5.583], [4.528, 7.432, 10.587], [0.298, 8.317, 11.562], [8.548, 7.13, 12.027], [8.896, 4.949, 10.905], [0.256, 6.779, 8.805], [5.041, 1.458, 11.513], [7.222, 7.438, 14.557], [2.973, 2.084, 6.886], [9.488, 7.573, 9.449], [0.846, 8.879, 5.24], [0.426, 4.275, 17.434], [8.918, 4.305, 6.229], [7.336, 2.071, 12.842], [3.02, 0.938, 24.49], [9.64, 7.936, 23.027], [5.506, 2.687, 22.727], [7.927, 6.26, 20.388], [5.504, 6.186, 22.734], [5.77, 4.298, 16.971], [4.189, 2.662, 18.771], [9.365, 4.528, 20.868], [9.486, 9.303, 15.062], [1.639, 7.948, 20.718], [0.255, 9.684, 22.735], [1.487, 9.702, 19.0], [0.252, 6.187, 22.74], [0.229, 0.873, 19.293], [8.02, 4.413, 15.848], [1.727, 2.687, 24.119], [0.271, 8.048, 19.227], [8.268, 4.435, 24.496], [8.229, 2.692, 22.531], [2.341, 10.522, 16.241], [9.393, 0.979, 20.889], [2.982, 2.693, 22.535], [6.854, 4.498, 20.721], [9.64, 4.436, 23.024], [2.79, 2.597, 20.377], [1.533, 3.032, 12.92], [3.259, 1.635, 17.05], [8.128, 2.766, 20.457], [5.505, 9.685, 22.732], [6.157, 8.212, 16.857], [2.479, 2.757, 15.622], [2.98, 9.684, 22.538], [3.018, 4.436, 24.493], [8.226, 6.185, 22.539], [1.726, 6.185, 24.124], [2.87, 9.661, 20.45], [4.147, 1.037, 20.895], [8.028, 9.732, 20.405], [1.726, 9.685, 24.122], [5.523, 1.059, 19.335], [8.268, 0.939, 24.486], [8.267, 7.936, 24.497], [6.975, 9.684, 24.12], [6.847, 8.14, 20.221], [9.643, 0.936, 23.018], [5.827, 4.435, 24.545], [2.977, 6.185, 22.537], [6.977, 2.687, 24.116], [3.017, 7.935, 24.492], [4.393, 0.937, 23.021], [5.83, 0.938, 24.545], [0.577, 4.434, 24.551], [2.736, 6.143, 20.415], [6.975, 6.185, 24.122], [0.663, 0.851, 14.399], [5.496, 4.436, 19.191], [0.58, 0.937, 24.545], [0.577, 7.938, 24.555], [5.827, 7.937, 24.548], [1.247, 6.251, 18.985], [1.9, 1.888, 18.45], [1.602, 0.978, 20.8], [4.389, 4.436, 23.02], [8.229, 9.682, 22.537], [1.531, 4.222, 20.226], [4.117, 7.818, 20.776], [0.255, 2.688, 22.732], [4.39, 7.934, 23.021], [0.613, 8.528, 16.96], [5.173, 7.737, 18.836], [9.378, 7.878, 20.834], [6.562, 6.136, 18.839], [4.882, 8.137, 16.26], [6.753, 2.731, 18.974], [7.908, 2.773, 14.138], [9.759, 2.794, 19.132], [0.304, 5.854, 12.461], [7.941, 8.607, 15.805], [8.665, 7.8, 17.078], [1.034, 2.591, 14.456], [4.424, 9.759, 19.14], [3.922, 7.942, 17.155], [6.473, 10.677, 17.121], [4.08, 4.338, 20.85], [0.576, 10.007, 16.05], [-0.172, 0.651, 17.089], [9.31, 6.019, 18.852], [7.21, 10.346, 16.007], [0.049, 4.64, 19.023], [8.584, 4.991, 13.611], [6.9, 0.911, 20.77], [4.056, 6.0, 18.933], [10.045, 3.514, 14.858], [8.625, 3.924, 14.535], [6.882, 4.334, 16.392], [6.949, 10.385, 18.38], [5.273, 0.888, 17.071], [9.494, 9.708, 19.052]]}, "run_times": ["melt and quench of 2 cells with the learned potential PET-MAD, 64 runs (170 atoms): 2,168 to 5,358 s each on 4 vCPUs (AMD EPYC, Intel Xeon).", "r²SCAN relaxation, 128 runs (170 atoms): 112 to 1,341 s each on 16 vCPUs (AMD EPYC, Intel Xeon).", "HSE06 single point, 4 runs (170 atoms): 652 to 922 s each on 16 vCPUs (AMD EPYC, Intel Xeon)."]}